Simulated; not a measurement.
{"formula": "C16H6F10N2", "space_group": "P-1", "property": "band gap under pressure", "method": {"name": "r²SCAN+rVV10, from cells of slightly less and more volume with the shape and atoms relaxed, at 0 K", "program": "dft", "known_error": "In our tests of r²SCAN on nine mostly stiff crystals without moments, the gap's dE/d ln V was on average 1.0 eV from the measured one and its dE/dP 7 meV per GPa, though a soft crystal's error per GPa can be many times that."}, "notes": ["Its molecules, chains or layers are only weakly bound to one another, so the modulus, and any slope per GPa, is rough.", "The remaining notes are on the crystal's structure and ground state.", "In a crystal of molecules, the gap in r²SCAN+rVV10 was typically 35 to 45% narrower than by G₀W₀ in our tests."], "caution": "Some of these results are doubtful; see the notes after them.", "structure": {"cell": {"a": 6.114, "b": 7.449, "c": 8.252, "alpha": 91.69, "beta": 107.78, "gamma": 98.97}, "sites": [["C", "2i", 0.0033, 0.4321, 0.0651], ["C", "2i", 0.1966, 0.8312, 0.8623], ["C", "2i", 0.2095, 0.4574, 0.2219], ["C", "2i", 0.2053, 0.7945, 0.6973], ["C", "2i", 0.2418, 0.015, 0.9227], ["C", "2i", 0.2524, 0.9332, 0.5977], ["C", "2i", 0.2827, 0.1545, 0.8234], ["C", "2i", 0.2894, 0.1137, 0.6603], ["H", "2i", 0.2154, 0.3345, 0.2896], ["H", "2i", 0.2025, 0.5701, 0.307], ["H", "2i", 0.3689, 0.4938, 0.1886], ["N", "2i", 0.1714, 0.6994, 0.9735], ["F", "2i", 0.1743, 0.6222, 0.6335], ["F", "2i", 0.2415, 0.0584, 0.0808], ["F", "2i", 0.2583, 0.8938, 0.4403], ["F", "2i", 0.3131, 0.3277, 0.8831], ["F", "2i", 0.3273, 0.2476, 0.5637]], "relaxed_in": "r²SCAN+rVV10", "starting_structure": "a measured one from the Crystallography Open Database"}, "values": {"gap_slope_with_pressure_meV_per_GPa": -62.7, "gap_slope_with_log_volume_eV": 0.84, "least_direct_gap_slope_with_log_volume_eV": 0.41, "hydrostatic_bulk_modulus_GPa": 13.4}, "ground_state": {"method": "r²SCAN+rVV10", "program": "dft", "energy_above_hull_meV_per_atom": 363, "band_gap_eV": 2.53, "magnetic_order": "none"}, "notes_on_the_results": {"notes": ["With 2% less and more volume (steps of 0.02 in ln V), and the shape and atoms relaxed, the pressure changes by +0.29 and −0.24 GPa, which is a bulk modulus of 13.4 GPa. Each 1% of volume changes a by 0.47%, b by 0.26% and c by 0.28%, and the angles too.", "The r²SCAN+rVV10 gap changes by −18 meV when squeezed and by +16 meV when stretched, so dE/d ln V is 0.84 eV and dE/dP is −62.7 meV per GPa.", "The least direct gap changes by −9 meV when squeezed and by +8 meV when stretched, so its dE/d ln V is 0.41 eV and its dE/dP is −30.5 meV per GPa.", "A slope of under 1 eV in the volume is within the method's error, so even its sign is unsure.", "The remaining notes are on the crystal's structure and ground state.", "Its volume ends 6% smaller than in the measured structure from which it began. The calculation leaves out thermal and zero-point expansion."]}, "run_times": {"this_property": ["r²SCAN+rVV10 relaxation in a fixed cell, 11 runs (34 atoms, 120 k-points): from 22 s (1 step) to 96 s (8 steps) on 16 vCPUs, summing to 11 min.", "r²SCAN+rVV10 single point with band energies, 3 runs (34 atoms, bands at 68 k-points): from 15 s to 22 s (both of those: 36 k-points) on 16 vCPUs (Intel Xeon), summing to 55 s.", "Together these used 3.3 vCPU-hours."]}}